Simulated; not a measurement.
{"formula": "C14H8Cl4K2O5", "space_group": "C2/c", "property": "orbital make-up of the electronic states", "method": {"name": "r²SCAN+rVV10, with Löwdin's projections of the states", "program": "our DFT code", "known_error": "In our tests on 61 crystals, our DFT code and VASP agreed within 0.05 eV on a centre and 1 point on a share nine times in ten, but another choice of orbitals often changes a share by 10 to 60% of itself, and typically moves a centre by 0.1 eV, or by 0.3 for an early metal's d and 0.7 for a metal's p."}, "notes": ["Our DFT code projects the states on free atoms' orbitals, made orthogonal by Löwdin's method, and our own script averages over energy, so counts and shares are approximate.", "A shell's centre is the mean energy of the middle 80% of its filled states, over all its element's atoms, and its marks are the means around their 10% and 90% points. Its count includes its share of the bonds, so a formally empty shell has one too.", "What a shell has below the lowest energy that is counted, as in the 2s bands of N, O and F, is left out, so its count can be short.", "Energies are from the valence-band top, and states are counted down to −12 eV, or −17 for K 3p. A shell may have gaps between its marks, so its centre is a mean and needn't be a level. Weight in a distant band can pull a mark far out, and the centre too.", "The shares of the highest filled and the lowest empty state are means over any states that are degenerate with them. Those within 0.3 eV can differ, since a flatter band nearby can outweigh that state.", "The rest of the states lies in shells that aren't named, such as most elements' outer s, or in no orbital, as between the atoms. Most metals' empty p shells aren't projected on, so their neighbours' counts and shares take in part of that weight.", "The remaining notes are on the crystal's structure and ground state.", "The gap in r²SCAN+rVV10 is typically 20 to 30% too narrow, by our tests."], "values": {"filled_shells": {"K 3p": {"electrons_per_atom": 6.0, "centre_eV": -11.45, "lower_mark_eV": -11.5, "upper_mark_eV": -11.4}, "H 1s": {"electrons_per_atom": 0.6, "centre_eV": -5.8, "lower_mark_eV": -9.4, "upper_mark_eV": -3.3}, "C 2p": {"electrons_per_atom": 2.6, "centre_eV": -4.72, "lower_mark_eV": -9.3, "upper_mark_eV": -0.6}, "O 2p": {"electrons_per_atom": 4.8, "centre_eV": -2.77, "lower_mark_eV": -6.7, "upper_mark_eV": -0.4}, "Cl 3p": {"electrons_per_atom": 5.1, "centre_eV": -3.01, "lower_mark_eV": -6.3, "upper_mark_eV": -1.0}}, "shares_within_0.3_eV_of_the_valence_band_top_percent": {"C 2p": 42, "O 2p": 42, "Cl 3p": 14, "the rest": 1}, "shares_within_0.3_eV_of_the_conduction_band_bottom_percent": {"C 2p": 79, "O 2p": 11, "Cl 3p": 4, "the rest": 7}, "shares_of_the_highest_filled_state_percent": {"C 2p": 52, "O 2p": 28, "Cl 3p": 18, "the rest": 2}, "shares_of_the_lowest_empty_state_percent": {"C 2p": 80, "O 2p": 10, "Cl 3p": 3, "the rest": 7}}, "structure": {"cell": {"a": 31.511, "b": 4.124, "c": 12.873, "beta": 94.52}, "sites": [["K", "8f", 0.0325, 0.2235, 0.3938], ["H", "8f", 0.0219, 0.3519, 0.7247], ["H", "8f", 0.1129, 0.057, 0.7583], ["H", "8f", 0.187, 0.2615, 0.7707], ["H", "8f", 0.2066, 0.2095, 0.9809], ["C", "8f", 0.071, 0.2874, 0.1127], ["C", "8f", 0.1168, 0.1814, 0.1124], ["C", "8f", 0.1336, -0.0001, 0.6976], ["C", "8f", 0.1439, 0.2496, 0.0346], ["C", "8f", 0.175, 0.1142, 0.7053], ["C", "8f", 0.186, 0.1466, 0.0412], ["C", "8f", 0.2009, 0.0373, 0.6265], ["O", "4e", 0, 0.792, 0.25], ["O", "8f", 0.0475, 0.2779, 0.029], ["O", "8f", 0.0591, 0.3701, 0.2002], ["Cl", "8f", 0.1273, 0.4753, 0.9243], ["Cl", "8f", 0.2469, 0.3258, 0.3651]], "relaxed_in": "r²SCAN+rVV10", "starting_structure": "a measured one from the Crystallography Open Database"}, "ground_state": {"method": "r²SCAN+rVV10", "program": "our DFT code", "energy_above_hull_meV_per_atom": 253, "magnetic_order": "none"}, "notes_on_the_results": {"notes": ["The highest energy at which K 3p holds most of the states is −11.31 eV, and the next band begins 0.95 eV above that."]}, "run_times": {"this_property": ["Our DFT code, r²SCAN+rVV10 single point with density of states (66 atoms, 108 k-points, 980-point k-mesh for the density of states): 6.6 min on 16 vCPUs (AMD EPYC)."]}}